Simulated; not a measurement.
{"formula": "Rb3Ca(AsO4)2", "space_group": "C2/m", "property": "Bader charges", "method": {"name": "r²SCAN, with Bader's analysis of the density", "program": "our DFT code", "known_error": "In our tests on over 100 crystals, our DFT code's and VASP's mean charges of an element differed by 0.01 e in the median, and by about 0.3 e at most, in perchlorates, where our DFT code's match a calculation with all the electrons."}, "notes": ["Sites are numbered by element in the order of the structure's list, and are given only where an element's atoms differ by 0.05 e or more.", "A Bader charge is not an oxidation state: in a salt it's usually smaller, and in an alloy it also counts how the atoms share the space.", "Our own script averages the atoms' charges, and gives any maximum of the density on a bond between two like atoms of a non-metal or metalloid to those atoms.", "The remaining notes are on the crystal's structure and ground state.", "Where the moments lie on non-metals, the gap in r²SCAN can be far narrower than a hybrid functional's.", "r²SCAN can choose the wrong magnetic order, or give one to a crystal that really has none."], "caution": "The crystal's structure or ground state is in some doubt; see the notes after the results.", "structure": {"cell": {"a": 10.397, "b": 5.985, "c": 7.746, "beta": 97.89}, "sites": [["Rb", "2a", 0, 0, 0], ["Rb", "4i", 0.3245, 0, 0.31], ["Ca", "2c", 0, 0, 0.5], ["As", "4i", 0.353, 0, 0.7517], ["O", "4i", 0.1895, 0, 0.7091], ["O", "4i", 0.388, 0, 0.9756], ["O", "8j", 0.0851, 0.269, 0.3302]], "relaxed_in": "r²SCAN", "starting_structure": "a calculated one, made by putting other elements into a structure from the Materials Project or the Crystallography Open Database and relaxing it with the learned potential PET-OMat"}, "values": {"mean_charges_e": {"Rb": 0.87, "Ca": 1.66, "As": 2.78, "O": -1.23}, "charges_of_unlike_sites_e": {"O1": -1.29, "O2": -0.99, "O3": -1.32}, "mean_basin_volumes_Å3": {"Rb": 24.8, "Ca": 11.9, "As": 7.8, "O": 17.1}}, "ground_state": {"method": "r²SCAN", "program": "our DFT code", "energy_above_hull_meV_per_atom": 38, "magnetic_order": "ferromagnetic", "kind_of_order_is_decided_in_this_method": false}, "notes_on_the_results": {"notes": ["The remaining notes are on the crystal's structure and ground state.", "The magnetic order is undecided, since the lowest states are too close to rank with confidence.", "The gap depends on the order: in r²SCAN and on the same k-points, another state, with opposed spins and no net moment, has a gap that is 0.06 eV wider."]}, "run_times": {"this_property": ["Our DFT code, r²SCAN single point with Bader charges (14 atoms, 196 k-points, spin-polarised): 34 s on 16 vCPUs (Intel Xeon)."]}}